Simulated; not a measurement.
{"formula": "HfZr4Zn3", "space_group": "P4/mmm", "property": "optical response and colour of a metal", "method": {"name": "r²SCAN", "program": "dft", "known_error": "In our tests on 21 metals, its reflectance near 633 nm missed the measured one by 4 percentage points in the median, but by 19 to 28 in copper, TiN and AuAl₂, and in an earlier test by 38 in VN."}, "notes": ["The spectrum is that of independent particles, without local fields or spin–orbit coupling. The free electrons' damping isn't calculated, but taken as 0.1 eV. The transitions between bands are smeared by 0.1 eV, and their lifetimes, which would smooth peaks and dips, are left out.", "A reflectance is a flat surface's at normal incidence, and the colour is that of its mirror reflection in daylight. They and ε are means over polarisations. The film is free-standing and has that mean ε, and the sunlight is AM1.5G. The sphere is far smaller than the wavelength, and a value for a range is a mean over photon energy.", "The lowest plasmon is taken as the first energy at which ε₁ rises through zero with an ε₂ under 2, or under 5 if that zero is sharp. The strongest peak of energy loss can lie far higher. Over 8 eV ε₁ often grazes zero, so the plasmon can be many eV wide, and another zero could have counted. Its energy hasn't been tested against measurement."], "values": {"unscreened_plasma_energy_of_free_electrons_eV": 3.06, "least_unscreened_plasma_energy_over_polarisations_eV": 1.37, "polarisation_of_plasmon_and_onset": "across c", "lowest_plasmon_eV": 15.64, "interband_onset_eV": null, "reflectance_percent": {"450 nm": 52, "550 nm": 55, "633 nm": 56, "650 nm": 56}, "permittivity_at_633_nm": {"ε1": 2.3, "ε2": 26}, "interband_ε2": {"0.5 eV": 52, "0.75 eV": 45, "1 eV": 34, "1.25 eV": 25, "1.5 eV": 23, "2 eV": 25, "3 eV": 16, "5 eV": 8.7}, "colour_CIELAB": {"L*": 79, "a*": 1, "b*": 2, "C*": 2}, "sunlight_absorbed_by_an_opaque_piece_percent": 44, "daylight_through_a_10_nm_film_percent": 21, "width_of_hyperbolic_range_eV": 0.0, "absorption_of_a_small_sphere_in_water_um2_per_um3": {"400 to 700 nm": 13, "700 to 1350 nm": 5.2}, "mean_interband_ε2_from_800_to_2500_nm": 35}, "structure": {"cell": {"a": 3.287, "c": 14.486}, "sites": [["Hf", "1a", 0, 0, 0], ["Zr", "2h", 0.5, 0.5, 0.1454], ["Zr", "2h", 0.5, 0.5, 0.3825], ["Zn", "1b", 0, 0, 0.5], ["Zn", "2g", 0, 0, 0.2658]], "relaxed_in": "r²SCAN", "starting_structure": "a calculated one from the Alexandria database"}, "ground_state": {"method": "r²SCAN", "program": "dft", "energy_above_hull_meV_per_atom": 24, "magnetic_order": "none"}, "notes_on_the_results": {"notes": ["The free electrons' plasma energy is 3.06 eV (3.6 across c and 1.4 along c). The plasmon is given for light polarised across c, where the crystal conducts best. That polarisation's ε₁ first rises through zero at 0.85 eV, but with an ε₂ of 36 that is too damped to count as a plasmon. The lowest zero that is sharp, or has little loss, is the plasmon at 15.64 eV.", "For light polarised across c, the ε₂ of the transitions between bands is already over 1 at 0.3 eV, the lowest energy that is looked at, so no onset is given. A clear window, in which it stays under 1 just above the plasmon, is looked for only where the plasmon lies under 5 eV.", "At 633 nm, depending on the polarisation, it reflects 58% across c and 52% along c, a contrast of 6 points.", "The absorption of a small sphere of it in water has no strong, clear peak between 0.5 and 5 eV, but rises to 57 μm² per μm³ by 5 eV. The sphere's plasmon needs ε₁ near −3.5 and a small ε₂.", "From 0.3 eV, the lowest energy that is looked at, to 0.80 eV, ε₁ is negative for one polarisation and positive for another, and that is the widest of several such stretches. But to count as hyperbolic it has to be larger in size than ε₂ in both, and no such range is 0.05 eV wide. Within that stretch it comes nearest at 0.43 eV, where ε is −46 + 61i across c and 37 + 81i along c."]}, "run_times": {"this_property": ["r²SCAN single point with independent-particle optics (8 atoms, 507 k-points, 128 bands, k·p interpolation between the k-points): 87 s on 4 vCPUs (AMD EPYC)."]}}